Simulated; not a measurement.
{"material": "amorphous SiO₂/largely crystalline HfO₂ with an oxide layer of 50% Gd and 50% Yb", "family": "dipole layers between amorphous silica and largely crystalline hafnia", "design": {"dopant": "Gd", "codopant": "Yb", "share": 50}, "added_cations_1e14_per_cm2": {"Gd": 3.63, "Yb": 3.63}, "method": "Learned potentials made this structure. NEP89 quenched the two films, and PET-MAD relaxed them, and then, with every mass set to 25 u, melted the middle of the stack at 5000 K, held it at 3200 K for 4.5 ps, cooled it to 1400 K in 9 ps and then to 100 K, and relaxed it. r²SCAN in VASP at 420 eV (PAW, Γ point, dipole correction) then relaxed it for up to 12 steps, towards 0.12 eV/Å. Atoms tagged 0 stayed where the potentials put them, and those tagged 2 moved as one body. A threshold shift is the vacuum step of a blank, which is the same stack with a layer of HfO₂, less this stack's. The learned potential is poor for open 4f shells, so it melted Y in place of Gd, and only the DFT relaxation tells the two apart. There Gd is trivalent, with its 4f electrons held in the core, so their levels are left out of the gap. The learned potential is poor for open 4f shells, so it melted Lu in place of Yb, and only the DFT relaxation tells the two apart. There Yb is trivalent, with its 4f electrons held in the core, so their levels are left out of the gap. Our DFT code has no PAW file of Eu, Gd or Yb with 4f in the core, so VASP calculated these cells. The undoped ones are our DFT code's.", "check_against_measurements": "This method missed its check: for six elements, differences between mean shifts were 0.32 V off, where 0.25 was allowed and predicting no change gives 0.44. That supports a large change's direction, and not its size. The other quantities are unchecked. Measured with Gd alone, in other stacks: about −0.35 V from a cap of unknown dose, though +0.11 V without the gate's silicon overlayer (Caraveo-Frescas et al., Applied Physics Letters, 2012). No measured shift was compared for Yb.", "limits": "There is no silicon channel, gate metal or fixed charge, and the layer was put at the interface by hand. The potentials have no explicit long-range electrostatics. PET-MAD's energies favour large dipoles more than r²SCAN's do, so it probably exaggerates differences between layers. The slab's free faces can set its gap. The melt's height is fixed by an assumed volume for each oxide, which the added thickness mostly repeats.", "note": "This is one small glass. Its step scatters from glass to glass by 0.6 to 1.2 V, depending on the layer, so only the mean of many is a prediction. A state's shares are of its weight inside VASP's PAW spheres, and another division would give other shares.", "zero_of_the_shifts": "The blank only adds HfO₂ to HfO₂, which should shift nothing, yet its vacuum step lies 0.26 ± 0.05 V from that of the stack with no layer, for an unknown cause. So the zero of these shifts is unsure by about that much, and those from the blank were mostly more negative than the measured ones.", "threshold_shift_of_all_cells_V": {"mean": -0.424, "standard_error": 0.083, "cells": 128, "mean_from_the_stack_with_no_layer": -0.159}, "r2SCAN": {"vacuum_step_hafnia_less_silica_eV": 0.077, "slab_gap_eV": 3.617, "highest_filled_state_shares": {"O": 0.89, "Si": 0.0, "Hf": 0.05, "Gd": 0.05, "Yb": 0.0}, "lowest_empty_state_shares": {"O": 0.5, "Si": 0.46, "Hf": 0.01, "Gd": 0.02, "Yb": 0.01}, "threshold_shift_V": -1.931, "largest_force_left_eV_per_angstrom": 0.177, "dopants": {"Gd": {"effective_coordination_number": 5.15, "oxygen_bond_angstrom": 2.294, "share_of_its_oxygens_on_Si": 0.47, "share_of_its_oxygens_on_Hf": 0.63}, "Yb": {"effective_coordination_number": 4.85, "oxygen_bond_angstrom": 2.17, "share_of_its_oxygens_on_Si": 0.38, "share_of_its_oxygens_on_Hf": 0.62}}, "Si_O_Si_bridges": 40, "oxygens_on_one_Si": 15, "O_O_bonds": 0}, "structure_from_the_learned_potentials": {"cell_angstrom": [10.5, 10.5, 29.0], "elements": "O O O O O O O O O O Si O O Si O Si O Si Si Si O O Si O Si Si O O O O O O O O O Si Si Si Si O O O O Si Si Si Si O O O O O O Si O Si Si Si O Si Si O O O Si O O O O O O O Hf O O Hf O O O Hf Hf O Hf O Hf Hf Hf Hf O Hf O O Hf O O O Hf Hf Hf O O O O O O O O O O O O Hf Hf O Hf Hf O O O Hf O O Hf O O O O O Hf O O O O O O Hf O O Hf O O O O Hf O O O O Gd Yb O Yb Yb Gd O O Gd Yb O O O O O Gd", "tags": "00000010100110011001011100111000000101111111001101010010101110101011111111121122221111221121212211222221111222121122121111112121212212212211222211111111111111111111", "positions_angstrom": [[5.554, 1.892, 6.146], [6.562, 4.452, 5.638], [10.26, 9.547, 7.583], [0.335, 1.472, 8.702], [4.855, 10.169, 7.51], [3.696, 0.195, 5.17], [9.021, 2.033, 10.832], [0.95, 10.071, 5.256], [0.013, 6.124, 13.718], [6.982, 8.707, 7.611], [5.445, 3.518, 6.44], [8.882, 5.492, 15.888], [4.483, 1.248, 11.678], [2.313, 3.588, 6.074], [0.058, 5.784, 7.849], [3.418, 6.994, 9.578], [4.17, 5.758, 10.28], [0.138, 5.9, 6.234], [1.889, 1.726, 8.306], [0.994, 7.434, 13.622], [4.656, 7.613, 8.415], [1.836, 6.415, 9.428], [0.29, 1.613, 14.888], [8.072, 3.662, 9.262], [2.177, 0.62, 5.63], [10.296, 10.442, 8.912], [7.124, 8.24, 10.232], [0.794, 0.753, 16.186], [6.31, 1.606, 9.753], [8.821, 9.131, 5.553], [3.919, 3.954, 5.982], [5.776, 3.847, 8.03], [0.394, 7.495, 5.885], [2.238, 0.575, 7.238], [6.264, 9.827, 5.37], [6.412, 9.337, 11.17], [7.304, 8.705, 5.998], [4.728, 1.122, 10.118], [0.264, 5.89, 9.419], [0.571, 8.69, 14.51], [8.678, 0.183, 9.156], [6.901, 5.758, 10.076], [5.811, 9.171, 12.606], [4.419, 5.155, 11.836], [7.601, 5.665, 6.08], [6.919, 4.729, 8.834], [6.974, 3.809, 12.771], [3.666, 2.438, 14.645], [7.612, 5.646, 7.702], [5.661, 4.048, 11.848], [9.173, 5.46, 5.634], [7.064, 2.364, 13.5], [2.057, 3.175, 7.621], [10.387, 9.056, 6.041], [2.377, 10.048, 12.128], [5.102, 0.3, 6.026], [7.99, 6.873, 10.583], [5.566, 8.991, 8.376], [10.454, 4.447, 10.212], [1.726, 9.009, 11.129], [7.847, 1.099, 10.205], [7.103, 7.134, 5.543], [7.486, 0.056, 11.442], [1.957, 2.213, 5.207], [9.062, 3.642, 10.552], [1.336, 4.87, 5.724], [5.343, 9.85, 9.91], [9.488, 6.824, 9.912], [0.304, 3.181, 15.449], [3.055, 8.364, 10.375], [3.323, 1.506, 9.317], [0.665, 9.69, 10.062], [3.168, 1.028, 13.264], [9.463, 8.243, 17.294], [6.755, 0.911, 19.131], [1.297, 7.562, 22.298], [6.053, 4.406, 19.261], [4.093, 9.919, 19.837], [8.297, 6.197, 23.774], [10.047, 4.897, 23.403], [4.799, 2.313, 22.301], [4.799, 6.194, 23.77], [6.213, 9.644, 19.849], [8.788, 2.602, 17.492], [3.118, 8.05, 19.48], [8.51, 6.455, 14.023], [6.545, 10.146, 23.4], [6.55, 4.901, 23.401], [0.173, 4.555, 18.266], [4.562, 9.812, 16.414], [6.546, 8.673, 22.008], [2.846, 8.761, 17.537], [1.296, 2.311, 22.302], [1.399, 7.644, 20.206], [1.296, 9.002, 23.823], [8.295, 0.944, 23.777], [3.215, 4.325, 19.798], [6.662, 6.321, 19.367], [10.045, 10.148, 23.401], [3.048, 3.423, 22.016], [10.047, 3.423, 22.015], [8.294, 9.003, 23.82], [4.8, 3.754, 23.827], [1.379, 1.134, 19.092], [8.561, 3.118, 20.154], [4.362, 2.584, 20.177], [3.354, 6.085, 18.727], [4.794, 0.944, 23.773], [10.047, 8.673, 22.011], [3.047, 8.674, 22.011], [3.965, 1.061, 17.306], [8.296, 7.561, 22.296], [3.286, 1.147, 19.256], [5.717, 9.174, 17.971], [4.796, 7.562, 22.296], [3.048, 4.897, 23.403], [3.407, 4.701, 15.819], [1.298, 6.193, 23.771], [7.209, 4.849, 14.017], [7.144, 2.761, 18.686], [4.89, 6.412, 12.681], [6.634, 6.581, 17.483], [9.945, 4.574, 20.156], [2.934, 3.256, 18.115], [8.298, 3.754, 23.827], [8.726, 5.885, 19.243], [10.044, 6.145, 21.815], [6.219, 3.05, 16.72], [8.297, 2.311, 22.303], [4.698, 7.892, 15.632], [1.296, 3.751, 23.83], [3.039, 0.896, 21.816], [3.661, 10.123, 14.548], [3.047, 6.146, 21.816], [10.043, 0.895, 21.817], [9.849, 6.227, 17.424], [4.796, 9.002, 23.824], [6.544, 0.896, 21.816], [4.244, 2.977, 16.455], [1.374, 3.853, 20.353], [1.294, 0.943, 23.775], [6.549, 6.146, 21.813], [6.55, 3.424, 22.013], [3.045, 10.149, 23.401], [8.349, 4.185, 11.892], [5.005, 7.532, 20.199], [7.595, 8.207, 19.833], [1.035, 7.832, 12.01], [7.493, 0.066, 13.883], [0.781, 9.039, 16.551], [3.086, 4.404, 12.352], [4.193, 8.087, 13.615], [0.49, 2.475, 17.702], [8.159, 3.273, 15.516], [6.352, 10.3, 15.63], [1.275, 1.699, 13.591], [7.353, 8.409, 16.719], [3.231, 6.613, 16.602], [7.986, 8.252, 14.597], [9.227, 1.245, 14.607], [8.149, 6.938, 12.149], [2.436, 6.825, 14.125], [1.115, 6.804, 16.712], [2.019, 4.388, 14.171]]}, "structure_after_r2SCAN": {"cell_angstrom": [10.5, 10.5, 29.0], "elements": "O O O O O O O O O O Si O O Si O Si O Si Si Si O O Si O Si Si O O O O O O O O O Si Si Si Si O O O O Si Si Si Si O O O O O O Si O Si Si Si O Si Si O O O Si O O O O O O O Hf O O Hf O O O Hf Hf O Hf O Hf Hf Hf Hf O Hf O O Hf O O O Hf Hf Hf O O O O O O O O O O O O Hf Hf O Hf Hf O O O Hf O O Hf O O O O O Hf O O O O O O Hf O O Hf O O O O Hf O O O O Gd Yb O Yb Yb Gd O O Gd Yb O O O O O Gd", "tags": "00000010100110011001011100111000000101111111001101010010101110101011111111121122221111221121212211222221111222121122121111112121212212212211222211111111111111111111", "positions_angstrom": [[5.554, 1.892, 6.146], [6.562, 4.452, 5.638], [10.26, 9.547, 7.583], [0.335, 1.472, 8.702], [4.855, 10.169, 7.51], [3.696, 0.195, 5.17], [8.996, 2.08, 10.856], [0.95, 10.071, 5.256], [-0.098, 6.427, 13.737], [6.982, 8.707, 7.611], [5.445, 3.518, 6.44], [8.829, 5.778, 15.856], [4.495, 1.383, 11.672], [2.313, 3.588, 6.074], [0.058, 5.784, 7.849], [3.38, 7.076, 9.58], [4.116, 5.851, 10.298], [0.138, 5.9, 6.234], [1.889, 1.726, 8.306], [0.925, 7.699, 13.673], [4.656, 7.613, 8.415], [1.792, 6.507, 9.436], [0.221, 1.864, 14.912], [8.076, 3.669, 9.25], [2.177, 0.62, 5.63], [10.296, 10.442, 8.912], [7.043, 8.277, 10.174], [0.709, 1.054, 16.25], [6.308, 1.647, 9.723], [8.821, 9.131, 5.553], [3.919, 3.954, 5.982], [5.776, 3.847, 8.03], [0.394, 7.495, 5.885], [2.238, 0.575, 7.238], [6.264, 9.827, 5.37], [6.377, 9.38, 11.151], [7.304, 8.705, 5.998], [4.724, 1.172, 10.118], [0.238, 5.942, 9.423], [0.517, 8.995, 14.508], [8.683, 0.219, 9.146], [6.892, 5.785, 10.054], [5.754, 9.256, 12.578], [4.311, 5.289, 11.863], [7.601, 5.665, 6.08], [6.919, 4.729, 8.834], [6.919, 4.034, 12.76], [3.613, 2.694, 14.635], [7.612, 5.646, 7.702], [5.594, 4.243, 11.86], [9.173, 5.46, 5.634], [6.988, 2.609, 13.517], [2.057, 3.175, 7.621], [10.387, 9.056, 6.041], [2.388, 10.278, 12.052], [5.102, 0.3, 6.026], [7.946, 6.931, 10.57], [5.566, 8.991, 8.376], [10.43, 4.498, 10.215], [1.756, 9.157, 11.136], [7.842, 1.142, 10.182], [7.103, 7.134, 5.543], [7.468, 0.09, 11.402], [1.957, 2.213, 5.207], [9.042, 3.688, 10.563], [1.336, 4.87, 5.724], [5.316, 9.907, 9.895], [9.448, 6.869, 9.895], [0.234, 3.443, 15.451], [3.038, 8.475, 10.337], [3.314, 1.523, 9.304], [0.655, 9.715, 10.055], [3.109, 1.306, 13.247], [9.485, 8.611, 17.29], [6.686, 1.398, 19.075], [1.375, 8.123, 22.256], [6.047, 4.962, 19.271], [4.059, 10.417, 19.786], [8.374, 6.757, 23.732], [10.125, 5.458, 23.361], [4.877, 2.873, 22.259], [4.877, 6.754, 23.728], [6.17, 10.145, 19.812], [8.705, 2.936, 17.526], [3.17, 8.53, 19.435], [8.41, 6.754, 14.062], [6.623, 10.706, 23.358], [6.627, 5.461, 23.359], [0.06, 4.903, 18.218], [4.463, 10.156, 16.392], [6.623, 9.234, 21.966], [2.806, 9.126, 17.488], [1.374, 2.872, 22.261], [1.46, 8.205, 20.174], [1.373, 9.562, 23.782], [8.373, 1.504, 23.736], [3.334, 4.824, 19.783], [6.71, 6.847, 19.362], [10.123, 10.708, 23.359], [3.126, 3.983, 21.975], [10.125, 3.984, 21.973], [8.372, 9.563, 23.778], [4.878, 4.314, 23.786], [1.386, 1.684, 19.17], [8.58, 3.626, 20.132], [4.47, 3.066, 20.161], [3.419, 6.556, 18.714], [4.871, 1.504, 23.731], [10.125, 9.233, 21.969], [3.125, 9.235, 21.969], [3.874, 1.424, 17.276], [8.374, 8.122, 22.254], [3.293, 1.671, 19.263], [5.618, 9.628, 17.948], [4.874, 8.122, 22.255], [3.126, 5.458, 23.361], [3.332, 5.002, 15.824], [1.375, 6.753, 23.73], [7.152, 5.128, 13.956], [7.091, 3.251, 18.723], [4.686, 6.574, 12.72], [6.797, 7.039, 17.462], [9.998, 5.07, 20.14], [3.041, 3.684, 18.148], [8.376, 4.315, 23.786], [8.763, 6.395, 19.284], [10.122, 6.705, 21.774], [6.153, 3.447, 16.772], [8.375, 2.871, 22.261], [4.618, 8.217, 15.65], [1.374, 4.311, 23.789], [3.117, 1.456, 21.775], [3.579, 10.396, 14.495], [3.125, 6.707, 21.775], [10.12, 1.455, 21.776], [9.748, 6.587, 17.39], [4.874, 9.562, 23.782], [6.622, 1.456, 21.775], [4.205, 3.294, 16.437], [1.463, 4.494, 20.318], [1.372, 1.503, 23.733], [6.626, 6.706, 21.772], [6.627, 3.984, 21.972], [3.123, 10.709, 23.36], [8.303, 4.294, 11.856], [5.074, 8.067, 20.17], [7.595, 8.791, 19.655], [1.08, 8.014, 12.057], [7.431, 0.328, 13.834], [0.777, 9.352, 16.557], [2.987, 4.495, 12.338], [4.113, 8.326, 13.638], [0.37, 2.834, 17.713], [8.089, 3.572, 15.517], [6.227, 10.678, 15.565], [1.211, 1.89, 13.617], [7.385, 8.957, 16.788], [3.154, 6.931, 16.596], [7.91, 8.561, 14.6], [9.159, 1.502, 14.64], [8.087, 7.095, 12.133], [2.352, 7.085, 14.211], [1.042, 7.114, 16.721], [1.928, 4.654, 14.198]]}, "run_times": ["melt and quench of 2 cells with the learned potential PET-MAD, 64 runs (164 atoms): 2,868 to 4,470 s each on 4 vCPUs (AMD EPYC, Intel Xeon).", "r²SCAN relaxation in VASP, 128 runs (164 atoms): 917 to 5,126 s each on 16 vCPUs (AMD EPYC, Intel Xeon).", "HSE06 single point in VASP, 4 runs (164 atoms): 1,371 to 2,022 s each on 16 vCPUs (AMD EPYC, Intel Xeon)."]}